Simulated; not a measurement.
{"material": "amorphous La₅₆Al₄₄ oxynitride with 30% N", "nominal_atomic_percent": {"Al": 19.09, "La": 24.3, "N": 16.98, "O": 39.62}, "how_its_cells_were_made": "The learned potential PET-MAD-S 1.6 cooled 6 melts of about 99 atoms (starting temperature 3500 to 4100 K) at 78 to 90 K/ps, with its pressure corrected to DFT's, to 45% of their starting temperature, and then to 300 K in a few ps. VASP, in r²SCAN+rVV10 without spin, then relaxed each glass's atoms and volume at 0 K. Springs kept the hot anions from pairing. So fast a quench leaves more disorder than a real glass has, and the composition may really crystallise or unmix.", "cell": "Number 3 of 6. One cell's values scatter about the glass's.", "atoms_in_the_cell": {"Al": 19, "La": 24, "N": 17, "O": 39}, "structure": {"method": "A learned potential's quench, last relaxed in r²SCAN+rVV10 by our DFT code.", "cubic_cell_side_angstrom": 11.374, "positions_angstrom": {"Al": [[7.43, 7.65, 1.72], [9.81, 2.04, 1.81], [10.72, 8.76, 5.46], [7.25, 3.28, 3.32], [3.54, 7.6, 4.83], [9.77, 6.17, 0.63], [4.98, 6.47, 10.19], [10.4, 0.51, 10.83], [10.18, 1.61, 7.91], [2.47, 6.87, 9.93], [1.11, 6.42, 4.77], [8.02, 8.95, 4.47], [5.28, 9.19, 2.95], [1.38, 8.76, 6.84], [5.52, 9.94, 5.79], [1.8, 9.58, 3.55], [1.22, 0.73, 1.77], [3.36, 6.21, 6.97], [7.44, 8.73, 10.12]], "La": [[4.26, 9.29, 8.58], [4.72, 3.78, 5.33], [4.7, 5.45, 1.94], [1.4, 6.71, 1.4], [1.85, 0.58, 9.29], [11.14, 9.14, 9.95], [0.89, 3.5, 6.72], [8.9, 10.1, 7.66], [10.33, 9.7, 2.05], [2.21, 0.47, 5.71], [4.01, 3.68, 8.81], [5.02, 0.81, 3.61], [0.11, 3.65, 10.67], [1.61, 3.69, 3.18], [9.29, 5.83, 3.81], [9.99, 6.17, 8.47], [9.2, 0.86, 4.8], [4.17, 2.28, 0.4], [7.59, 3.72, 11.27], [7.33, 11.34, 0.45], [6.17, 0.77, 8.25], [7.88, 3.51, 6.71], [3.19, 10.01, 0.59], [6.54, 7.2, 6.94]], "N": [[0.71, 11.3, 0.2], [3.56, 9.12, 3.61], [5.92, 3.26, 2.04], [2.08, 7.19, 6.17], [10.71, 0.22, 9.02], [5.73, 3.1, 7.37], [3.97, 11.11, 10.08], [3.82, 6.47, 8.73], [10.62, 3.43, 8.36], [9.49, 2.07, 0.01], [8.44, 1.23, 7.28], [9.44, 9.98, 5.04], [2.55, 6.19, 3.58], [3.07, 2.36, 4.43], [6.56, 9.71, 7.28], [10.98, 8.46, 7.32], [6.43, 9.82, 4.21]], "O": [[1.04, 5.9, 10.15], [7.44, 8.81, 0.47], [4.4, 8.6, 6.18], [0.21, 2.19, 2.01], [6.07, 7.72, 9.66], [8.87, 8.16, 9.27], [1.05, 11.18, 3.28], [0.13, 4.9, 4.9], [10.56, 7.72, 0.48], [5.32, 10.55, 1.73], [6.95, 1.95, 4.46], [3.03, 4.5, 6.91], [8.95, 3.24, 2.8], [8.21, 7.45, 5.43], [9.52, 5.19, 10.59], [5.79, 7.58, 2.34], [5.47, 4.9, 10.76], [4.64, 6.21, 5.65], [7.28, 4.63, 4.49], [6.27, 1.91, 10.53], [2.5, 1.91, 7.51], [2.22, 10.09, 7.63], [1.05, 9.51, 5.2], [3.0, 0.89, 1.72], [1.21, 8.87, 2.05], [11.07, 7.44, 4.3], [8.02, 5.55, 7.75], [8.58, 8.2, 2.93], [10.92, 5.31, 1.7], [9.51, 10.44, 11.35], [9.22, 0.48, 2.43], [7.25, 10.46, 9.74], [2.88, 4.24, 1.34], [2.36, 2.75, 10.25], [3.66, 6.88, 0.01], [4.64, 0.11, 5.86], [8.15, 6.06, 1.42], [2.06, 8.58, 10.12], [11.14, 1.49, 6.23]]}}, "density": {"method": "The volume that VASP's r²SCAN+rVV10 gave after the learned potential's quench.", "known_error": "It was 4% from the measured density (root mean square) in 45 oxide glasses and dense films.", "g_per_cm3": 5.31}, "thermal_conductivity": {"method": "Calculated by the harmonic theory of Allen and Feldman, in r²SCAN+rVV10 without spin, by our plane-wave PAW DFT code. That relaxed the cell's atoms again at its volume, to 0.003 eV/Å, and found its force constants by perturbation theory, at 500 eV and Γ. They were interpolated to 4×4×4 wavevectors, with the long-ranged forces of the Born charges. A mode's diffusivity sums its couplings to the others by the heat flux, and we gave that sum's delta function a Gaussian's standard deviation of 1.1 meV, which is four spacings of the lower half of the modes. The modes have Bose–Einstein statistics, and the structure is frozen at every temperature. Anharmonicity, the long free paths of sound waves, any electrons' heat and a film's interfaces are left out.", "known_error": "It usually reads low, and it failed its check on films. For about 55 bulk oxide glasses at room temperature, it gave a median 0.8 of the measured value, and 0.65 to 1.1 for eight in ten. About a quarter of those were measured as diffusivities, which we multiplied by our own heat capacities. For 19 oxide and nitride films the median was 0.8 too, but that range was 0.5 to 1.6, and it predicted the changes between one laboratory's films no better than assuming none. In–Zn and In–Ga–Zn oxides read 0.45 to 0.75, and no oxide of Hf or Zr could be checked. Other temperatures are nearly unchecked, and the cold values can be much lower still, as Si₃N₄'s was at 100 K.", "at_300_k_w_per_m_k": 0.771, "along_x_y_and_z_at_300_k_w_per_m_k": [0.863, 0.717, 0.733], "by_temperature_w_per_m_k": {"100 K": 0.392, "150 K": 0.54, "200 K": 0.646, "250 K": 0.72, "300 K": 0.771, "400 K": 0.835, "500 K": 0.869, "600 K": 0.89}}, "dielectric_response": {"method": "Perturbation theory in r²SCAN+rVV10 by our DFT code, on a shifted 2×2×2 mesh, with the ions' part from the harmonic modes at Γ. One soft mode can dominate that part in a cell.", "known_error": "These weren't themselves checked against measurements. In 356 oxide cells both constants were a median 2% above those of a method in VASP, whose static constant erred by about 25% against measured oxides. That one was 1.6 to 1.8 times too high for five of nine films with much La or Zr, and only 0.4 to 0.6 of the four highest measured constants, those of Nb₂O₅, SrTa₂O₆, LaLuO₃ and a bismuth borate.", "electronic_dielectric_constant": 4.59, "static_dielectric_constant": 22.7, "mean_born_charges_e": {"Al": 2.56, "La": 3.98, "N": -2.92, "O": -2.43}}, "run_times": ["r²SCAN+rVV10 relaxation, perturbation theory with a field and Allen–Feldman sums in our DFT code (99 atoms): 588 s on 16 vCPUs (AMD EPYC)."]}